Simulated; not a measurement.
{"formula": "GaTe", "space_group": "C2/m", "property": "relaxed structure and ground state", "method": {"name": "PBE0", "program": "dft", "in_general": "The crystal is relaxed with density functional theory in a plane-wave PAW code, using PBE0, a hybrid functional with a quarter of exact exchange, with spin. DFT starts from a learned potential's guess (PET-MAD or PET-OMat) where that lies near the starting structure, and from the starting structure too where the guess goes far. A few collinear magnetic orders are tried wherever a moment survives, and the relaxation keeps the starting symmetry unless such an order lowers it. All this is at 0 K, for perfectly ordered crystals, without zero-point energy, spin–orbit coupling, a Hubbard U or long-range dispersion forces. Here r²SCAN relaxes each crystal first and searches its magnetic orders. PBE0 then relaxes it again on a coarser k-mesh, and its energy is corrected to the usual mesh by the change that r²SCAN shows between the two. In HSE06, where we tested it, that leaves an error of about 2 meV per atom in an insulator, and up to 20 in a metal. Where both functionals give a crystal no moments and a gap of over 0.15 eV, and r²SCAN shows that the coarser mesh displaces its structure, that is corrected in the same way.", "caveats": ["Here k is in the reciprocal axes of the conventional cell. PBE0 is meant for wide gaps. In our tests, those that it put under 5 eV were 0.5 eV too wide on average, though ZnO's and AgCl's were a little too narrow.", "Spin–orbit coupling, which is left out, may narrow this gap. In our tests on 257 tellurides, pooled over methods from PBE and r²SCAN to hybrids and G₀W₀, it took 0.2 eV off the gap in the median, and up to 0.6."]}, "structure": {"cell": {"a": 18.723, "b": 4.105, "c": 11.02, "beta": 109.32}, "sites": [["Ga", "4i", 0.0621, 0, 0.0846], ["Ga", "4i", 0.2641, 0, 0.6937], ["Ga", "4i", 0.359, 0, 0.5864], ["Te", "4i", 0.0473, 0, 0.3194], ["Te", "4i", 0.3314, 0, 0.3344], ["Te", "4i", 0.3512, 0, 0.9395]], "relaxed_in": "PBE0", "starting_structure": "a measured one from the Crystallography Open Database", "before_relaxation": {"space_group": "C2/m", "cell": {"a": 17.404, "b": 4.077, "c": 10.458, "beta": 104.44}, "sites": [["Ga", "4i", 0.0632, 0, 0.0827], ["Ga", "4i", 0.2589, 0, 0.6994], ["Ga", "4i", 0.3626, 0, 0.5809], ["Te", "4i", 0.0403, 0, 0.3274], ["Te", "4i", 0.3417, 0, 0.3223], ["Te", "4i", 0.3434, 0, 0.9487]]}}, "values": {"volume_Å3_per_atom": 33.31, "density_g_per_cm3": 4.92, "formation_energy_eV_per_atom": -0.482, "band_gap_eV": 2.6, "least_direct_gap_eV": 2.62, "magnetic_order": "none"}, "measured": ["Measured at an unlisted temperature: a = 17.404 Å, b = 4.077 Å, c = 10.458 Å and β = 104.44° (Julien-Pouzol et al., Acta Crystallographica B 35, 2848, 1979; COD 2107252). The relaxed volume is 11.2% larger. In the measured cell, the relaxed fractional coordinates put every atom within 0.25 Å of its measured place."], "notes_on_the_results": {"notes": ["Relaxed GaTe: space group C2/m, 12 atoms in the primitive cell, 33.31 Å³ per atom, 4.92 g/cm³", "Neighbours: Ga1 has 1 Ga at 2.45 Å and 3 Te (2 at 2.68 and 1 at 2.69 Å) [GaTe₃, with angles of 100 and 111°]. Ga2 has 1 Ga at 2.44 Å and 3 Te (1 at 2.66 and 2 at 2.67 Å) [GaTe₃, with angles of 100 and 106°]. Ga3 has 1 Ga at 2.44 Å and 3 Te (1 at 2.65 and 2 at 2.68 Å) [GaTe₃, with angles of 100 and 106°]. Te1 has 3 Ga (2 at 2.68 and 1 at 2.69 Å). Te2 has 3 Ga (1 at 2.65 and 2 at 2.67 Å). Te3 has 3 Ga (1 at 2.66 and 2 at 2.68 Å).", "The strongest bonds, judged by their lengths, form layers, and the shortest contact between those is Te–Te at 4.49 Å.", "DFT ends in this structure both from the starting structure and from a learned potential's guess. Those two relaxations were in r²SCAN, from whose result PBE0 went on.", "Formation energy: −0.482 eV per atom, from α-Ga (space group Cmce) and trigonal Te (space group P3_121).", "Magnetism: no moments.", "r²SCAN had relaxed the crystal to 32.15 Å³ per atom.", "Band gap (PBE0): 2.60 eV, indirect, from a point near k = (0.83, 0, 0) to a point near k = (1, 0, −0.25). At their nearest, the two edges' k-points lie 0.14 Å⁻¹ apart. The least direct gap is 2.62 eV, at a point near k = (1, 0, −0.25). Spin–orbit coupling, which is left out, may narrow this gap. In our tests on 257 tellurides, pooled over methods from PBE and r²SCAN to hybrids and G₀W₀, it took 0.2 eV off the gap in the median, and up to 0.6. On this structure r²SCAN's gap is 1.61 eV, and its least direct gap is 1.62 eV. Here k is in the reciprocal axes of the conventional cell. PBE0 is meant for wide gaps. In our tests, those that it put under 5 eV were 0.5 eV too wide on average, though ZnO's and AgCl's were a little too narrow."]}, "run_times": {"this_calculation": ["r²SCAN single point, 4 runs (12 atoms): from 8 s (15 k-points) to 91 s (36 k-points, spin-polarised) on 4 vCPUs (Intel Xeon), summing to 3.5 min.", "r²SCAN relaxation, 2 runs (12 atoms): 34 s (36 k-points, 7 steps) and 68 s (108 k-points, 4 steps) on 16 vCPUs (Intel Xeon).", "r²SCAN relaxation, 2 runs (12 atoms, 25 k-points): 1.9 min (5 steps) and 1.9 min (6 steps) on 4 vCPUs (Intel Xeon).", "PBE0 relaxation (12 atoms, 15 k-points, 7 steps): 4.7 min on 16 vCPUs (Intel Xeon).", "r²SCAN single point with band energies (12 atoms, 24 k-points, bands at 63 k-points): 25 s on 16 vCPUs (Intel Xeon).", "r²SCAN single point with band energies, 3 runs (12 atoms, 24 k-points): from 23 s (bands at 22 k-points) to 36 s (bands at 19 k-points) on 4 vCPUs (Intel Xeon), summing to 87 s.", "PBE0 single point with band energies (12 atoms, 24 k-points, bands at 7 k-points): 2.9 min on 16 vCPUs (Intel Xeon).", "Together these used 3.2 vCPU-hours."]}}